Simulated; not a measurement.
{"series": "Guests in place of Mo at the coincidence interface of tetragonal MoSi2(110) with O-terminated α-quartz SiO2(0001)", "what_changes": "the guest", "about": "These values are gathered from the members' own records, and the series may have further members that aren't given here. A pair of members is compared in the methods that have both. The methods disagree on it if two put it in opposite orders, each by more than any stated margin, and it's otherwise too close to tell if one is within that margin. Signs are counted likewise. A percentage is null where the mean size is within the margin. Agreement between methods doesn't show that they're right.", "quantities": [{"quantity": "segregation energy, in eV: the guest's lowest form at the interface less its lowest in the bulk, so negative where it's bound", "methods_and_checks": [{"for": ["Al in place of Mo", "Si in place of Mo", "P in place of Mo", "S in place of Mo", "Cl in place of Mo", "Cu in place of Mo"], "about": "r²SCAN relaxations, from a learned potential's search, with the other methods as single points on those structures, scaled to their own lattices. They're at 0 K, with one guest in a small periodic cell. A guest is kept to its named sort of site, in the bulk too, though it may prefer another. In our tests on 6 cases at interfaces, twice the area moved the lowest segregation energy by 0.04 eV on average (8% of the mean size, and at most 0.11 eV), and the change in the work of separation by 0.07 eV on average (8% of the mean size, and at most 0.18 eV). Harder searches on other potentials found a form over 0.05 eV lower, in the bulk or at the interface, in none of 20 random cases, and on the faces in 4 of 20. None of those tests had a compound wire or SiO2. The perfect crystal's energy, from which a segregation energy counts, is corrected to a cell of 432 sites, by a method's own change there, or else by that of r²SCAN (or RPBE, for RPBE+D4). In MoSi2 and WSi2 a defect's energy can converge slowly with the cell's size. So a weak binding's sign may differ at a lower coverage. Too few measurements could be compared to pass or fail our segregation energies at interfaces. Against the only one, a loosely measured enthalpy at Al's interface with Al₂O₃, r²SCAN bound the guest too weakly, by 57% of the measured size. The clean interface already has Mo on a site of the crystal's Si (1.3 Å from the plane). Sites here are named by their atoms in the clean cell. So a guest or vacancy in such an atom's place is really on the other sublattice, and its binding includes that antisite's removal, while the other element in its place restores the crystal's order."}, {"for": ["Mn in place of Mo"], "about": "r²SCAN relaxations, from a learned potential's search, with the other methods as single points on those structures, scaled to their own lattices. They're at 0 K, with one guest in a small periodic cell. A guest is kept to its named sort of site, in the bulk too, though it may prefer another. In our tests on 6 cases at interfaces, twice the area moved the lowest segregation energy by 0.04 eV on average (8% of the mean size, and at most 0.11 eV), and the change in the work of separation by 0.07 eV on average (8% of the mean size, and at most 0.18 eV). Harder searches on other potentials found a form over 0.05 eV lower, in the bulk or at the interface, in none of 20 random cases, and on the faces in 4 of 20. None of those tests had a compound wire or SiO2. The perfect crystal's energy, from which a segregation energy counts, is corrected to a cell of 432 sites, by a method's own change there, or else by that of r²SCAN (or RPBE, for RPBE+D4). In MoSi2 and WSi2 a defect's energy can converge slowly with the cell's size. So a weak binding's sign may differ at a lower coverage. Too few measurements could be compared to pass or fail our segregation energies at interfaces. Against the only one, a loosely measured enthalpy at Al's interface with Al₂O₃, r²SCAN bound the guest too weakly, by 57% of the measured size. The clean interface already has Mo on a site of the crystal's Si (1.3 Å from the plane). Sites here are named by their atoms in the clean cell. So a guest or vacancy in such an atom's place is really on the other sublattice, and its binding includes that antisite's removal, while the other element in its place restores the crystal's order."}], "members": [{"member": "Al in place of Mo", "r²SCAN": -4.73, "PBEsol": -4.41, "RPBE": -4.3}, {"member": "Si in place of Mo", "r²SCAN": -6.26, "PBEsol": -5.86, "RPBE": -5.71}, {"member": "P in place of Mo", "r²SCAN": -6.69, "PBEsol": -6.32, "RPBE": -6.05}, {"member": "S in place of Mo", "r²SCAN": -6.41, "PBEsol": -6.13, "RPBE": -5.95}, {"member": "Cl in place of Mo", "note": "A form that counts at the interface moves three or more of the host's atoms by over 0.6 Å in this narrow cell, so its energy may depend on the coverage. ", "r²SCAN": -8.07, "PBEsol": -7.38, "RPBE": -7.38}, {"member": "Mn in place of Mo", "r²SCAN": -2.01, "RPBE": -1.43}, {"member": "Cu in place of Mo", "r²SCAN": -3.21, "PBEsol": -2.98, "RPBE": -3.02}], "agreement": {"margin": 0.05, "all methods": {"on_each_member's_sign": {"agree": 7, "disagree": 0}, "on_each_pair's_order": {"agree": 21, "disagree": 0}}, "RPBE against r²SCAN": {"on_each_member's_sign": {"agree": 7, "disagree": 0}, "on_each_pair's_order": {"agree": 21, "disagree": 0}, "mean_difference": 0.506, "mean_absolute_difference_as_percent_of_the_mean_size": 9.5, "mean_absolute_difference_in_changes_between_members_as_percent_of_their_mean_size": 7.6}, "PBEsol against r²SCAN": {"on_each_member's_sign": {"agree": 6, "disagree": 0}, "on_each_pair's_order": {"agree": 15, "disagree": 0}, "mean_difference": 0.382, "mean_absolute_difference_as_percent_of_the_mean_size": 6.5, "mean_absolute_difference_in_changes_between_members_as_percent_of_their_mean_size": 8.9}}}, {"quantity": "change in the ideal work of separation, in eV for each guest, when the interface is parted into two free faces, with the guest on the face of the wire", "methods_and_checks": [{"for": ["Al in place of Mo", "Si in place of Mo", "P in place of Mo", "S in place of Mo", "Cl in place of Mo", "Cu in place of Mo"], "about": "r²SCAN relaxations, from a learned potential's search, with the other methods as single points on those structures, scaled to their own lattices. They're at 0 K, with one guest in a small periodic cell. A guest is kept to its named sort of site, in the bulk too, though it may prefer another. In our tests on 6 cases at interfaces, twice the area moved the lowest segregation energy by 0.04 eV on average (8% of the mean size, and at most 0.11 eV), and the change in the work of separation by 0.07 eV on average (8% of the mean size, and at most 0.18 eV). Harder searches on other potentials found a form over 0.05 eV lower, in the bulk or at the interface, in none of 20 random cases, and on the faces in 4 of 20. None of those tests had a compound wire or SiO2. This sort missed its lab check, of the sign of a guest's effect on adhesion. With the guest in the lowest form that counted on either face, r²SCAN (in some cases r²SCAN+rVV10) had the right sign in 12 of 13 cases where it lowers a measured adhesion, and in 6 of 11 where it raises one (3 of 11 before we found values on oxides' faces unsound, and stopped counting them). With the guest kept on the wire's face those were 9 of 13 and 9 of 11. Most of the measurements are loose, and a bare face can be far more reactive than a real one. The clean interface already has Mo on a site of the crystal's Si (1.3 Å from the plane). Sites here are named by their atoms in the clean cell. So a guest or vacancy in such an atom's place is really on the other sublattice, and its binding includes that antisite's removal, while the other element in its place restores the crystal's order."}, {"for": ["Mn in place of Mo"], "about": "r²SCAN relaxations, from a learned potential's search, with the other methods as single points on those structures, scaled to their own lattices. They're at 0 K, with one guest in a small periodic cell. A guest is kept to its named sort of site, in the bulk too, though it may prefer another. In our tests on 6 cases at interfaces, twice the area moved the lowest segregation energy by 0.04 eV on average (8% of the mean size, and at most 0.11 eV), and the change in the work of separation by 0.07 eV on average (8% of the mean size, and at most 0.18 eV). Harder searches on other potentials found a form over 0.05 eV lower, in the bulk or at the interface, in none of 20 random cases, and on the faces in 4 of 20. None of those tests had a compound wire or SiO2. This sort missed its lab check, of the sign of a guest's effect on adhesion. With the guest in the lowest form that counted on either face, r²SCAN (in some cases r²SCAN+rVV10) had the right sign in 12 of 13 cases where it lowers a measured adhesion, and in 6 of 11 where it raises one (3 of 11 before we found values on oxides' faces unsound, and stopped counting them). With the guest kept on the wire's face those were 9 of 13 and 9 of 11. Most of the measurements are loose, and a bare face can be far more reactive than a real one. The clean interface already has Mo on a site of the crystal's Si (1.3 Å from the plane). Sites here are named by their atoms in the clean cell. So a guest or vacancy in such an atom's place is really on the other sublattice, and its binding includes that antisite's removal, while the other element in its place restores the crystal's order."}], "members": [{"member": "Al in place of Mo", "note": "The host's moves on the faces count from a stored cell, which moves by up to 0.2 Å with no guest. In r²SCAN, PBEsol and RPBE, on the faces, the cell without the guest is magnetic, and the guest can change its moments. The clean MoSi2 parts more easily within itself, so this isn't where the joint would break, and its own atoms may also gain by staying on the other face. So its faces are metastable, and the value of a guest that disturbs them is unsure by up to about 2.0 eV. The bare oxygen-rich face is far more reactive than a real one, and the lowest way of pairing its oxygens wasn't searched for.", "r²SCAN": -0.47, "PBEsol": -0.58, "RPBE": -0.37}, {"member": "Si in place of Mo", "note": "The host's moves on the faces count from a stored cell, which moves by up to 0.2 Å with no guest. In r²SCAN, PBEsol and RPBE, on the faces, the cell without the guest is magnetic, and the guest can change its moments. The clean MoSi2 parts more easily within itself, so this isn't where the joint would break, and its own atoms may also gain by staying on the other face. So its faces are metastable, and the value of a guest that disturbs them is unsure by up to about 2.0 eV. The bare oxygen-rich face is far more reactive than a real one, and the lowest way of pairing its oxygens wasn't searched for.", "r²SCAN": -0.84, "PBEsol": -0.76, "RPBE": -0.67}, {"member": "P in place of Mo", "note": "The host's moves on the faces count from a stored cell, which moves by up to 0.2 Å with no guest. In r²SCAN, PBEsol and RPBE, on the faces, the cell without the guest is magnetic, and the guest can change its moments. The clean MoSi2 parts more easily within itself, so this isn't where the joint would break, and its own atoms may also gain by staying on the other face. So its faces are metastable, and the value of a guest that disturbs them is unsure by up to about 2.0 eV. The bare oxygen-rich face is far more reactive than a real one, and the lowest way of pairing its oxygens wasn't searched for.", "r²SCAN": -0.88, "PBEsol": -0.82, "RPBE": -0.71}, {"member": "S in place of Mo", "note": "The host's moves on the faces count from a stored cell, which moves by up to 0.2 Å with no guest. In r²SCAN, PBEsol and RPBE, on the faces, the cell without the guest is magnetic, and the guest can change its moments. The clean MoSi2 parts more easily within itself, so this isn't where the joint would break, and its own atoms may also gain by staying on the other face. So its faces are metastable, and the value of a guest that disturbs them is unsure by up to about 2.0 eV. The bare oxygen-rich face is far more reactive than a real one, and the lowest way of pairing its oxygens wasn't searched for.", "r²SCAN": -1.34, "PBEsol": -0.88, "RPBE": -1.03}, {"member": "Cl in place of Mo", "note": "A form that counts at the interface moves three or more of the host's atoms by over 0.6 Å in this narrow cell, so its energy may depend on the coverage. The host's moves on the faces count from a stored cell, which moves by up to 0.2 Å with no guest. In r²SCAN, PBEsol and RPBE, on the faces, the cell without the guest is magnetic, and the guest can change its moments. The clean MoSi2 parts more easily within itself, so this isn't where the joint would break, and its own atoms may also gain by staying on the other face. So its faces are metastable, and the value of a guest that disturbs them is unsure by up to about 2.0 eV. The bare oxygen-rich face is far more reactive than a real one, and the lowest way of pairing its oxygens wasn't searched for.", "r²SCAN": -0.62, "PBEsol": -0.54, "RPBE": -0.64}, {"member": "Mn in place of Mo", "r²SCAN": -0.33, "RPBE": -0.17}, {"member": "Cu in place of Mo", "note": "The host's moves on the faces count from a stored cell, which moves by up to 0.2 Å with no guest. In r²SCAN, PBEsol and RPBE, on the faces, the cell without the guest is magnetic, and the guest can change its moments. The clean MoSi2 parts more easily within itself, so this isn't where the joint would break, and its own atoms may also gain by staying on the other face. So its faces are metastable, and the value of a guest that disturbs them is unsure by up to about 2.0 eV. The bare oxygen-rich face is far more reactive than a real one, and the lowest way of pairing its oxygens wasn't searched for.", "r²SCAN": -0.87, "PBEsol": -0.87, "RPBE": -0.61}], "agreement": {"margin": 0.05, "all methods": {"on_each_member's_sign": {"agree": 7, "disagree": 0}, "on_each_pair's_order": {"agree": 14, "disagree": 1, "too_close_to_tell": 6}}, "RPBE against r²SCAN": {"on_each_member's_sign": {"agree": 7, "disagree": 0}, "on_each_pair's_order": {"agree": 16, "disagree": 0, "too_close_to_tell": 5}, "mean_difference": 0.164, "mean_absolute_difference_as_percent_of_the_mean_size": 22.2, "mean_absolute_difference_in_changes_between_members_as_percent_of_their_mean_size": 32.2}, "PBEsol against r²SCAN": {"on_each_member's_sign": {"agree": 6, "disagree": 0}, "on_each_pair's_order": {"agree": 10, "disagree": 0, "too_close_to_tell": 5}, "mean_difference": 0.095, "mean_absolute_difference_as_percent_of_the_mean_size": 15.7, "mean_absolute_difference_in_changes_between_members_as_percent_of_their_mean_size": 60.3}}}]}